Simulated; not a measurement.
{"formula": "Ta3Mo", "space_group": "P4/nmm", "property": "plasma frequency and Fermi velocity", "method": {"name": "r²SCAN", "program": "The DFT code and BoltzTraP2 26.3.1", "known_error": "In our tests on 28 metals, its plasma frequencies missed the measured ones by 13% in the median and were mostly too high, most of all in the magnets Fe and FeSn, at 1.7 and 2.6 times the measured."}, "notes": ["BoltzTraP2 interpolated the bands from 360 irreducible k-points. The sums over the Fermi surface are at 300 K, without spin–orbit coupling. The plasma frequency is Drude's, unscreened. All electrons are taken to have one mean free path λ, which isn't calculated. Correlations that make electrons heavier are left out."], "values": {"plasma_frequency_eV": 6.85, "rms_fermi_velocity_1e5_m_per_s": 5.39, "resistivity_times_mean_free_path_1e-16_ohm_m2": 6.3, "lowest_plasma_frequency_eV": 5.27, "highest_plasma_frequency_eV": 7.51, "resistivity_times_mean_free_path_along_best_axis_1e-16_ohm_m2": 5.18, "resistivity_times_mean_free_path_along_worst_axis_1e-16_ohm_m2": 11.1}, "structure": {"origin_choice": 2, "cell": {"a": 3.247, "c": 13.154}, "sites": [["Ta", "2c", 0.25, 0.25, 0.063], ["Ta", "2c", 0.25, 0.25, 0.5673], ["Ta", "2c", 0.25, 0.25, 0.8053], ["Mo", "2c", 0.25, 0.25, 0.3144]], "relaxed_in": "r²SCAN", "starting_structure": "a calculated one from the Alexandria database"}, "ground_state": {"method": "r²SCAN", "program": "dft", "energy_above_hull_meV_per_atom": 15, "magnetic_order": "none"}, "notes_on_the_results": {"notes": ["The plasma frequency is 7.51 eV in the ab plane and 5.27 along c, with a root mean square of 6.85. On their own k-mesh, these sums have 1.07 states per eV and atom at the Fermi level.", "The resistivity times λ is 5.18 × 10⁻¹⁶ Ω m² in the ab plane and 11.1 along c, with a harmonic mean of 6.30.", "The remaining notes are on the crystal's structure and ground state.", "Another structure of this formula, one from Alexandria in space group Immm, lies 8 meV per atom below the crystal."]}, "run_times": {"this_property": ["r²SCAN single point with band energies, 2 runs (8 atoms, 288 k-points): 11 s (bands at 70 k-points) and 16 s (bands at 156 k-points) on 4 vCPUs (Intel Xeon).", "r²SCAN single point with band energies, 3 runs (8 atoms, 288 k-points): from 8 s to 17 s (both of those: bands at 320 k-points) on 16 vCPUs, summing to 35 s.", "BoltzTraP2, band interpolation and Boltzmann transport, 3 runs (8 atoms, 12 bands): from 8 s (70 irreducible k-points) to 10 s (360 irreducible k-points) on 4 vCPUs (Intel Xeon), summing to 27 s.", "Together these used 13 vCPU-minutes."]}}